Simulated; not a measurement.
{"formula": "CaH4P2O8", "space_group": "P-1", "property": "relaxed structure and formation energy", "method": {"name": "r²SCAN", "program": "dft", "known_error": "On oxides and halides in our tests, it missed measured formation enthalpies by 0.07 eV per atom and volumes by 1% on average. Its competing phases and elements may have used any of our builds. Put on one zero, their energies agreed within 0.13 meV per atom in nine of ten, but about one magnetic run in fifty ended in another state."}, "notes": ["The hull is built from a list of measured and predicted phases of these elements, in the same method. Most of those were relaxed by a learned potential and then loosely by DFT, which in a few left the potential's cell as it was.", "The formation energy leaves out zero-point energy, which matters with so much hydrogen.", "A label such as H1 counts that element's sites, in the structure's order.", "The formation energy is relative to fcc Ca, H₂ molecules, black P (measured enthalpies usually start from red P or else from white P, which lies higher) and O₂ molecules.", "The gap in r²SCAN is typically 20 to 30% too narrow, by our tests."], "caution": "Some of these results are doubtful; see the notes after them.", "values": {"formation_energy_eV_per_atom": -2.08, "energy_above_hull_meV_per_atom": 0, "cohesive_energy_eV_per_atom": 4.81, "band_gap_eV": 6.53, "gap_is_direct": false, "least_direct_gap_eV": 6.65, "density_g_per_cm3": 2.59, "volume_Å3_per_atom": 10.0, "magnetic_order": "none", "dimensions_of_bonding": 3, "is_polar": false, "nearest_neighbours_Å": {"H–O": 0.98, "P–O": 1.5, "Ca–O": 2.37}, "neighbours": {"Ca": "8 O at 2.37 to 2.82 Å", "H1 and H2": "2 O at 1.19 Å (180° apart)", "H3": "1 O at 0.98 Å, facing 1 O at 1.86 Å (O–H···O 158°)", "H4 and H5": "1 O at 1.00 Å, facing 1 O at 1.60 to 1.64 Å (O–H···O 165 to 175°)", "P1 and P2": "4 O at 1.50 to 1.60 Å", "O1 and O5": "1 H at 0.98 to 1.00 Å, 1 P at 1.59 to 1.60 Å and 1 Ca at 2.63 to 2.82 Å", "O2 and O8": "1 P at 1.50 to 1.51 Å and 2 Ca at 2.38 to 2.47 Å", "O3": "1 H at 1.19 Å and 1 P at 1.54 Å", "O4": "1 P at 1.51 Å and 1 Ca at 2.37 Å", "O6": "1 H at 1.00 Å and 1 P at 1.59 Å", "O7": "1 H at 1.19 Å, 1 P at 1.54 Å and 1 Ca at 2.45 Å"}, "shortest_distances_of_other_pairs_Å": {"Ca–Ca": 3.74}, "lowest_mixture_of_other_formulas": [{"formula": "Ca(H2PO4)2·H2O", "space_group": "P-1", "share_of_atoms": 0.6, "formation_energy_eV_per_atom": -1.912, "structure_is_from": "the Materials Project"}, {"formula": "CaH2P2O7", "space_group": "C2/c", "share_of_atoms": 0.4, "formation_energy_eV_per_atom": -2.329, "structure_is_from": "the Materials Project"}], "energy_above_that_mixture_meV_per_atom": -1}, "measured": ["Measured: density 2.58 g/cm³ (triclinic).", "Measured: formation enthalpy -744.4 kcal/mol (298 K, precipitated).", "Measured: formation enthalpy -744.4 kcal/mol (298 K).", "Measured: formation enthalpy -3121.3 kJ/mol (298 K).", "Measured: volume 10.05 Å³/atom (diffraction)."], "structure": {"cell": {"a": 5.551, "b": 7.545, "c": 8.225, "alpha": 110.09, "beta": 109.1, "gamma": 93.41}, "sites": [["Ca", "2i", 0.1872, 0.8133, 0.4177], ["H", "1a", 0, 0, 0], ["H", "1h", 0.5, 0.5, 0.5], ["H", "2i", 0.1434, 0.6242, 0.7705], ["H", "2i", 0.2384, 0.4834, 0.0087], ["H", "2i", 0.4124, 0.1766, 0.0629], ["P", "2i", 0.1725, 0.2345, 0.3116], ["P", "2i", 0.4833, 0.2429, 0.8418], ["O", "2i", 0.0346, 0.4159, 0.3218], ["O", "2i", 0.0416, 0.1023, 0.3725], ["O", "2i", 0.1623, 0.1376, 0.1111], ["O", "2i", 0.2338, 0.3194, 0.8141], ["O", "2i", 0.2784, 0.6032, 0.1227], ["O", "2i", 0.4353, 0.7887, 0.968], ["O", "2i", 0.4561, 0.3286, 0.4423], ["O", "2i", 0.4886, 0.073, 0.6814]], "relaxed_in": "r²SCAN", "before_relaxation": {"source": "a calculated one from the Materials Project", "space_group": "P-1", "cell": {"a": 5.58, "b": 7.81, "c": 8.381, "alpha": 111.2, "beta": 108.54, "gamma": 93.67}, "sites": [["Ca", "2i", 0.1915, 0.8176, 0.4198], ["H", "1a", 0, 0, 0], ["H", "1h", 0.5, 0.5, 0.5], ["H", "2i", 0.1508, 0.6438, 0.7808], ["H", "2i", 0.244, 0.4824, 0.0014], ["H", "2i", 0.4051, 0.1776, 0.0623], ["P", "2i", 0.1726, 0.2321, 0.3132], ["P", "2i", 0.4775, 0.2446, 0.8429], ["O", "2i", 0.0258, 0.4029, 0.3158], ["O", "2i", 0.0443, 0.1038, 0.3753], ["O", "2i", 0.1701, 0.1298, 0.1153], ["O", "2i", 0.2243, 0.3147, 0.8158], ["O", "2i", 0.2864, 0.6013, 0.1186], ["O", "2i", 0.4426, 0.786, 0.97], ["O", "2i", 0.4549, 0.3313, 0.4443], ["O", "2i", 0.4852, 0.0784, 0.6812]]}}, "notes_on_the_results": {"notes": ["A learned potential took the relaxation's first steps, and DFT finished it. Its relaxation looked for no distortion of lower symmetry, except any that an order of spins or orbitals brings. A separate calculation of its harmonic phonons, in the same method, gave an imaginary mode. That may mean that the crystal would distort at 0 K. These values are for the structure as given.", "Through its 8 O, Ca shares edges with 2 Ca and 1 P, and corners with 6 P. Through its 4 O, P1 shares corners with 4 Ca. Through its 4 O, P2 shares an edge with 1 Ca, and corners with 2 Ca.", "Learned potentials relaxed some other structures of this formula and put them higher, and DFT didn't calculate them, so one may still be lower.", "No moments survive from a start with parallel spins.", "The band gap is indirect, from the zone-boundary point k = (0, 0, 0.5) to Γ. The least direct gap lies at Γ. Here k is in the reciprocal axes of the conventional cell."]}, "run_times": {"relaxation_and_ground_state": ["The learned potential PET-MAD, first guess at the structure, which DFT may not use (30 atoms): 17 s on 4 vCPUs (AMD EPYC).", "r²SCAN single point, 2 runs (30 atoms): 12 s (36 k-points, spin-polarised) and 14 s (128 k-points) on 16 vCPUs (AMD EPYC).", "r²SCAN relaxation (30 atoms, 36 k-points, 6 steps): 15 s on 16 vCPUs (AMD EPYC).", "r²SCAN single point with band energies, 3 runs (30 atoms, 36 k-points): from 8 s (bands at 15 k-points) to 19 s (bands at 149 k-points) on 16 vCPUs (AMD EPYC), summing to 37 s.", "Together these used 22 vCPU-minutes."]}}